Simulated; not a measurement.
{"material": "amorphous Ge₂₀Sb₅S₄₈Te₂₇", "nominal_atomic_percent": {"Ge": 20.0, "S": 48.0, "Sb": 5.0, "Te": 27.0}, "how_its_cells_were_made": "A learned potential (a NEP) cooled 6 melts of about 100 atoms (starting temperature 1200 K) at 0.7 K/ps, under 0.3 GPa, and another, PET-MAD, annealed them. VASP, in r²SCAN+rVV10 without spin, then relaxed each glass's atoms and volume at 0 K. The melts were cooled under a load, which was chosen to bring six trial glasses near their measured densities. So fast a quench leaves more disorder than a real glass has, and the composition may really crystallise or unmix.", "cell": "Number 1 of 6. One cell's values scatter about the glass's.", "atoms_in_the_cell": {"Ge": 20, "S": 48, "Sb": 4, "Te": 27}, "structure": {"method": "A learned potential's quench, last relaxed in r²SCAN+rVV10 by our DFT code.", "cubic_cell_side_angstrom": 14.286, "positions_angstrom": {"Ge": [[4.67, 11.3, 1.79], [11.0, 10.53, 10.1], [6.87, 12.01, 13.37], [3.05, 1.74, 14.22], [14.1, 6.64, 10.17], [10.89, 11.81, 6.95], [3.88, 4.55, 14.19], [8.18, 6.39, 9.55], [6.66, 7.07, 6.69], [6.6, 12.2, 4.54], [7.0, 6.32, 3.68], [8.7, 9.37, 7.91], [4.74, 9.3, 4.56], [8.03, 14.19, 7.05], [13.81, 3.74, 9.82], [12.93, 12.21, 0.52], [2.1, 13.28, 14.12], [10.27, 12.99, 12.64], [8.48, 5.96, 12.44], [12.78, 11.37, 3.94]], "S": [[2.97, 0.3, 12.52], [0.03, 2.78, 7.88], [0.15, 12.73, 13.22], [3.63, 9.45, 2.64], [7.57, 4.55, 13.86], [1.86, 3.58, 13.98], [13.07, 1.96, 10.93], [6.62, 10.71, 0.91], [3.6, 2.51, 9.45], [9.67, 7.38, 8.2], [9.53, 10.28, 6.05], [11.24, 13.68, 0.25], [12.41, 5.44, 9.38], [11.02, 8.54, 11.06], [7.37, 7.55, 11.27], [9.55, 0.66, 11.81], [2.24, 0.4, 1.55], [13.84, 12.75, 2.5], [9.91, 13.45, 8.08], [9.92, 7.01, 13.73], [9.14, 4.75, 10.68], [4.46, 5.71, 12.4], [8.53, 13.1, 3.88], [7.59, 7.46, 1.92], [6.41, 12.62, 6.71], [8.8, 10.65, 9.7], [4.01, 6.07, 1.5], [11.96, 12.9, 5.37], [8.39, 6.8, 5.36], [3.3, 11.43, 0.05], [6.49, 9.03, 7.74], [8.97, 11.25, 12.99], [8.45, 0.62, 4.92], [6.95, 4.2, 3.26], [4.81, 12.93, 3.33], [3.52, 10.19, 6.18], [7.32, 1.37, 8.45], [14.29, 10.03, 4.9], [12.31, 10.66, 8.28], [6.56, 5.47, 8.25], [6.78, 14.15, 13.95], [11.87, 12.23, 11.25], [1.23, 13.05, 6.78], [10.79, 2.66, 8.75], [1.09, 4.94, 10.88], [6.82, 10.0, 4.24], [5.04, 7.0, 5.01], [5.04, 2.66, 0.24]], "Sb": [[9.09, 5.5, 1.26], [1.94, 11.6, 4.85], [4.38, 7.71, 13.84], [12.69, 1.08, 8.62]], "Te": [[0.6, 6.29, 5.99], [13.18, 8.17, 12.09], [12.09, 4.5, 14.24], [3.69, 6.59, 8.56], [2.72, 1.32, 5.49], [14.28, 1.25, 4.79], [1.25, 7.91, 8.27], [3.39, 3.56, 3.87], [9.6, 3.37, 6.78], [5.57, 11.85, 11.1], [12.32, 7.1, 5.48], [12.34, 9.69, 0.64], [12.41, 6.3, 2.2], [1.89, 9.81, 11.27], [4.46, 0.37, 8.71], [2.33, 12.82, 8.93], [10.78, 10.19, 2.82], [11.27, 1.65, 3.24], [0.51, 3.78, 3.38], [0.87, 6.42, 1.99], [1.57, 8.22, 13.71], [4.54, 9.27, 10.88], [7.15, 0.54, 11.62], [11.35, 4.37, 4.91], [3.23, 3.73, 7.33], [5.73, 3.6, 5.57], [13.13, 2.38, 1.38]]}}, "density": {"method": "The volume that VASP's r²SCAN+rVV10 gave after the learned potential's quench.", "known_error": "It was about 4% under the measured density in 32 chalcogenide glasses and films.", "g_per_cm3": 3.94}, "thermal_conductivity": {"method": "Calculated by the harmonic theory of Allen and Feldman, in r²SCAN+rVV10 without spin, by our plane-wave PAW DFT code. That relaxed the cell's atoms again at its volume, to 0.003 eV/Å, and found its force constants by perturbation theory, at 300 eV and Γ. They were interpolated to 4×4×4 wavevectors, with the long-ranged forces of the Born charges. A mode's diffusivity sums its couplings to the others by the heat flux, and we gave that sum's delta function a Gaussian's standard deviation of 0.48 meV, which is four spacings of the lower half of the modes. The modes have Bose–Einstein statistics, and the structure is frozen at every temperature. Anharmonicity, the long free paths of sound waves, any electrons' heat and a film's interfaces are left out.", "known_error": "It usually reads low, and it failed its check on changes. For about 35 chalcogenide glasses and films at room temperature, it gave a median of about 0.75 of the measured value, and 0.6 to 1.15 for eight in ten. Most bulk selenides read about 0.7, as did Ge₂Sb₂Te₅, the best-measured film, while one laboratory's films and two Te-rich glasses mostly read high. It followed the changes among bulk Ge–Ga–Se glasses, but among like tellurides it did worse than assuming none. Other temperatures are unchecked, and many such glasses soften or crystallise below 600 K.", "at_300_k_w_per_m_k": 0.154, "along_x_y_and_z_at_300_k_w_per_m_k": [0.162, 0.121, 0.177], "by_temperature_w_per_m_k": {"100 K": 0.132, "150 K": 0.143, "200 K": 0.149, "250 K": 0.152, "300 K": 0.154, "400 K": 0.156, "500 K": 0.157, "600 K": 0.157}}, "dielectric_response": {"method": "Perturbation theory in r²SCAN+rVV10 by our DFT code, on one shifted k-point, with the ions' part from the harmonic modes at Γ. One soft mode can dominate that part in a cell.", "known_error": "These weren't checked against measurements, and defect levels in a quenched cell's gap can inflate them. In 99 chalcogenide cells the electronic constant was a median 6% above that of a method in VASP, and the static one 9%. In this cell, the program warned that the k-points may be too few for this response.", "electronic_dielectric_constant": 8.5, "static_dielectric_constant": 16.5, "mean_born_charges_e": {"Ge": 2.7, "S": -1.5, "Sb": 2.91, "Te": 0.23}}, "run_times": ["r²SCAN+rVV10 relaxation, perturbation theory with a field and Allen–Feldman sums in our DFT code (99 atoms): 778 s on 16 vCPUs (AMD EPYC)."]}